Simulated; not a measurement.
{"formula": "CsAgAl2Cl8", "space_group": "P-3", "property": "effective masses", "method": {"name": "r²SCAN+rVV10 without spin–orbit coupling or phonons, as the bare bands' conductivity masses, averaged over each edge's carriers at 300 K", "program": "The DFT code and BoltzTraP2 26.3.1", "known_error": "We have no test on bands as narrow as its holes', whose masses depend strongly on the functional, and whose real carriers often hop as small polarons, while in our tests the electrons' masses of 12 semiconductors were 8% off HSE06's."}, "notes": ["A carrier's mass is the harmonic mean over directions.", "The distance to the next band is the least at one k-point, among the states within 0.1 eV of the edge.", "The remaining notes are on the crystal's structure and ground state.", "r²SCAN+rVV10 puts Cu's and Ag's filled d levels too high, so such a compound's gap is typically 1 to 2 eV too narrow, and can close."], "structure": {"cell": {"a": 6.364, "c": 9.22}, "sites": [["Cs", "1a", 0, 0, 0], ["Ag", "1b", 0, 0, 0.5], ["Al", "2d", "1/3", "2/3", 0.2525], ["Cl", "2d", "1/3", "2/3", 0.0197], ["Cl", "6g", 0.0074, 0.3492, 0.3234]], "relaxed_in": "r²SCAN+rVV10", "starting_structure": "a calculated one from the Alexandria database"}, "values": {"electron_mass_mₑ": 0.5, "electron_density_of_states_mass_mₑ": 0.49, "effective_density_of_conduction_states_at_300_K_per_cm3": 8.6e+18, "conduction_bottom_at": "Γ", "distance_to_the_next_conduction_band_eV": 1.68, "hole_mass_mₑ": 8.0, "hole_masses_by_direction_mₑ": {"in the ab plane": 6.0, "along c": 23}, "hole_density_of_states_mass_mₑ": 13, "effective_density_of_valence_states_at_300_K_per_cm3": 1.2e+21, "valence_top_at": "M", "distance_to_the_next_valence_band_eV": 0.0}, "ground_state": {"method": "r²SCAN+rVV10", "program": "dft", "energy_above_hull_meV_per_atom": 0, "magnetic_order": "none"}, "run_times": {"this_property": ["r²SCAN+rVV10 single point with band energies, 5 runs (12 atoms, 24 k-points): from 4 s (bands at 38 k-points) to 28 s (bands at 254 k-points) on 16 vCPUs, summing to 93 s.", "BoltzTraP2, band interpolation and Boltzmann transport (12 atoms, 3 bands, 386 irreducible k-points): 4 s on 4 vCPUs (AMD EPYC).", "Together these used 25 vCPU-minutes."]}}